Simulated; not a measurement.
{"formula": "LaCu2ZnGa", "space_group": "I-4m2", "property": "electric field gradients and quadrupole couplings", "method": {"name": "r²SCAN", "program": "dft", "known_error": "In our tests on 74 crystals, 83 quadrupole couplings of various elements lay typically 10% from the measured ones, and within 25% four times in five, though small ones can be far off."}, "notes": ["The gradients are for atoms at rest. Vzz is the tensor's principal value of largest size. A coupling is the size of eQVzz/h, for the isotope's tabulated quadrupole moment Q (Stone, IAEA, INDC(NDS)-0833, 2021)."], "caution": "Some of these results are doubtful; see the notes after them.", "structure": {"cell": {"a": 4.217, "c": 10.258}, "sites": [["La", "2a", 0, 0, 0], ["Cu", "4e", 0, 0, 0.3796], ["Zn", "2c", 0, 0.5, 0.25], ["Ga", "2d", 0, 0.5, 0.75]], "relaxed_in": "r²SCAN", "starting_structure": "a calculated one from the Alexandria database"}, "values": {"sites": {"La": {"Vzz_1e21_V_per_m2": 6.47, "asymmetry": 0.0, "isotope": "139La", "quadrupole_coupling_size_MHz": 32.2, "highest_NQR_line_MHz": 6.9}, "Cu": {"Vzz_1e21_V_per_m2": 2.17, "asymmetry": 0.55, "Vzz_axis": "at right angles to c", "isotope": "63Cu", "quadrupole_coupling_size_MHz": 11.6, "highest_NQR_line_MHz": 6.06}, "Zn": {"Vzz_1e21_V_per_m2": 0.36, "asymmetry": 0.0, "isotope": "67Zn", "quadrupole_coupling_size_MHz": 1.06, "highest_NQR_line_MHz": 0.319}, "Ga": {"Vzz_1e21_V_per_m2": -3.62, "asymmetry": 0.0, "isotope": "69Ga", "quadrupole_coupling_size_MHz": 15.0, "highest_NQR_line_MHz": 7.49}}}, "ground_state": {"method": "r²SCAN", "program": "dft", "energy_above_hull_meV_per_atom": 61, "magnetic_order": "none"}, "notes_on_the_results": {"notes": ["By Löwdin's projections, Cu's d orbitals hold 9.72 electrons, and dxy + dx²−y² − (dxz + dyz)/2 − dz² is 0.00, with z along the axis of Vzz. These counts move charge from anions to cations, so they compare only between sites with like neighbours, and to about 0.03 electron. A positive imbalance makes Vzz more positive, but uneven p orbitals, which aren't counted, often outweigh it.", "At La, Zn and Ga, a coarser mesh of k-points may change the gradient by up to a quarter, or by 0.04 × 10²¹ V/m² where it is small."]}, "run_times": {"this_property": ["r²SCAN single point with electric field gradients, 2 runs (5 atoms): 31 s (2,025 k-points) and 60 s (4,608 k-points) on 4 vCPUs (AMD EPYC).", "r²SCAN single point (5 atoms, 972 k-points): 23 s on 4 vCPUs (AMD EPYC).", "Together these used 7.6 vCPU-minutes."]}}